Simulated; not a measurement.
{"series": "Capture at the levels of Cr_Si in orthorhombic Si₂N₂O", "what_changes": "the charge", "about": "These values are gathered from the members' own records, and the series may have further members that aren't given here. A pair of members is compared in the methods that have both. The methods disagree on it if two put it in opposite orders, each by more than any stated margin, and it's otherwise too close to tell if one is within that margin. Signs are counted likewise. A percentage is null where the mean size is within the margin. Agreement between methods doesn't show that they're right.", "quantities": [{"quantity": "the level above the valence band, in eV", "methods_and_checks": ["DFT, in supercells of 120 to 224 sites, with the screened hybrid HSE06, r²SCAN with 1/ε∞ of exact exchange (DD-r²SCAN), the middle-range hybrid HISS and plain r²SCAN. Each has its own band edges and its own curves, along the line between the two charges' minima. A small v is a vacancy. HSE06's levels passed their lab check, missing 55 measured ones, mostly in Si, Ge and GaN, by 0.13 eV on average (10% of the gap), while HISS's and r²SCAN's failed it. HSE06's differences within a host missed by 0.14 eV, nearly their own mean size, its only three in oxides were about 0.4 eV too shallow, and no gate oxide or silicon nitride was checked."], "members": [{"member": "(+1/0)", "HSE06": 0.77, "DD-r²SCAN": 1.09, "HISS": 0.79, "r²SCAN": 0.59}, {"member": "(0/-1)", "HSE06": 3.3, "DD-r²SCAN": 3.73, "HISS": 3.44, "r²SCAN": 2.99}, {"member": "(-1/-2)", "HSE06": 5.07, "DD-r²SCAN": 5.86, "HISS": 5.45, "r²SCAN": 4.64}, {"member": "(-3/-4)", "note": "-3 is never the stable charge. Its own record has further notes. It's outside the gap in r²SCAN.", "HSE06": 6.17, "DD-r²SCAN": 6.95, "HISS": 6.6, "r²SCAN": 5.64}], "agreement": {"margin": 0.03, "all methods": {"on_each_member's_sign": {"agree": 4, "disagree": 0}, "on_each_pair's_order": {"agree": 6, "disagree": 0}}, "DD-r²SCAN against HSE06": {"on_each_member's_sign": {"agree": 4, "disagree": 0}, "on_each_pair's_order": {"agree": 6, "disagree": 0}, "mean_difference": 0.58, "mean_absolute_difference_as_percent_of_the_mean_size": 15.2, "mean_absolute_difference_in_changes_between_members_as_percent_of_their_mean_size": 9.8}, "HISS against HSE06": {"on_each_member's_sign": {"agree": 4, "disagree": 0}, "on_each_pair's_order": {"agree": 6, "disagree": 0}, "mean_difference": 0.242, "mean_absolute_difference_as_percent_of_the_mean_size": 6.3, "mean_absolute_difference_in_changes_between_members_as_percent_of_their_mean_size": 8.2}, "r²SCAN against HSE06": {"on_each_member's_sign": {"agree": 4, "disagree": 0}, "on_each_pair's_order": {"agree": 6, "disagree": 0}, "mean_difference": -0.363, "mean_absolute_difference_as_percent_of_the_mean_size": 9.5, "mean_absolute_difference_in_changes_between_members_as_percent_of_their_mean_size": 6.5}}}, {"quantity": "the mean of the two charges' relaxation energies, in eV", "methods_and_checks": ["DFT, in supercells of 120 to 224 sites, with the screened hybrid HSE06, r²SCAN with 1/ε∞ of exact exchange (DD-r²SCAN), the middle-range hybrid HISS and plain r²SCAN. Each has its own band edges and its own curves, along the line between the two charges' minima. A small v is a vacancy. These missed their lab check: 20 in HSE06, mostly in GaN, were too large by 0.17 eV on average (53% of their mean), as an offset and not a factor, though changes within a host were good to 28%."], "members": [{"member": "(+1/0)", "HSE06": 0.83, "DD-r²SCAN": 0.83, "HISS": 0.9, "r²SCAN": 0.73}, {"member": "(0/-1)", "DD-r²SCAN": 1.25, "HISS": 1.25, "r²SCAN": 1.06}, {"member": "(-1/-2)", "HSE06": 0.98, "DD-r²SCAN": 1.05, "HISS": 1.06, "r²SCAN": 0.93}, {"member": "(-3/-4)", "note": "-3 is never the stable charge. Its own record has further notes.", "HSE06": 0.81, "DD-r²SCAN": 0.85, "HISS": 0.87, "r²SCAN": 0.78}]}, {"quantity": "the classical barrier to capturing an electron, in eV, where the level is in the gap and the curves give one under 2.5", "methods_and_checks": ["DFT, in supercells of 120 to 224 sites, with the screened hybrid HSE06, r²SCAN with 1/ε∞ of exact exchange (DD-r²SCAN), the middle-range hybrid HISS and plain r²SCAN. Each has its own band edges and its own curves, along the line between the two charges' minima. A small v is a vacancy. These missed their lab check: half of 16 in HSE06 were 0.12 to 2.3 eV where the measured activation energy is under 0.09, so a high one doesn't show that the real capture is slow."], "members": [{"member": "(+1/0)", "note": "HSE06's is over 2.5."}, {"member": "(0/-1)", "note": "HSE06's, DD-r²SCAN's, HISS's and r²SCAN's rest on an extended curve."}, {"member": "(-1/-2)", "r²SCAN": 0.0}, {"member": "(-3/-4)", "note": "-3 is never the stable charge. Its own record has further notes.", "HSE06": 0.04, "DD-r²SCAN": 0.02, "HISS": 0.0}]}, {"quantity": "the classical barrier to capturing a hole, in eV, where the level is in the gap and the curves give one under 2.5", "methods_and_checks": ["DFT, in supercells of 120 to 224 sites, with the screened hybrid HSE06, r²SCAN with 1/ε∞ of exact exchange (DD-r²SCAN), the middle-range hybrid HISS and plain r²SCAN. Each has its own band edges and its own curves, along the line between the two charges' minima. A small v is a vacancy. These missed their lab check: half of 16 in HSE06 were 0.12 to 2.3 eV where the measured activation energy is under 0.09, so a high one doesn't show that the real capture is slow."], "members": [{"member": "(+1/0)", "HSE06": 0.0, "DD-r²SCAN": 0.04, "HISS": 0.0, "r²SCAN": 0.0}, {"member": "(0/-1)", "note": "DD-r²SCAN's and r²SCAN's rest on an extended curve."}, {"member": "(-1/-2)", "note": "HSE06's is over 2.5."}, {"member": "(-3/-4)", "note": "-3 is never the stable charge. Its own record has further notes. HSE06's is over 2.5."}]}]}